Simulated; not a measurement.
{"property": "core-level binding energies and their shifts (XPS)", "surface": "hydroxylated β-Ga₂O₃(010), with 5.8 terminal OH and 5.8 bridging OH per nm²", "species": "HfCp(NMe2)3 ((cyclopentadienyl)tris(dimethylamido)hafnium), after a reaction on the surface. It has become C11H25HfN3 (with H2 from the slab, bonded to the surface's O). Within the slab 2 O–H bonds opened.", "structure_from": "r²SCAN+rVV10 in our DFT code relaxed it, after a search with a learned potential. That search was for the whole adsorbate and met this product on the way, so other products may lie lower, and the barrier to it wasn't calculated. In that functional it lies at -2.57 eV from the clean slab and the free adsorbate.", "series": ["Core levels of the products of the adsorption of compounds of Hf on hydroxylated β-Ga₂O₃(010), with 5.8 terminal OH and 5.8 bridging OH per nm², changing the ligands", "Core levels of the products of the adsorption of HfCp(NMe2)3 on hydroxylated crystalline oxides, changing the oxide", "Core levels of the products of the adsorption of HfCp(NMe2)3 on β-Ga₂O₃(010), changing how the surface is ended"], "slab": "The slab was cut from the bulk crystal, with 6 planes, of which the lowest 2 are held. Water was split on it, at places that were sought with the learned potential PET-MAD and ranked in r²SCAN+rVV10. Its back has the same ending, which is held too. Here its cell has 55 H, 88 O, 48 Ga, Hf, 11 C and 3 N in all, on 1.37 nm², which makes 0.73 of the added species per nm². The clean face is metastable, as a rearranged form of a slab of 168 atoms lies about 0.9 eV lower in r²SCAN+rVV10.", "definition": "A binding energy is the energy that takes one electron out of that atom's core shell, with the other electrons relaxed and the nuclei held, as in the main line of an X-ray photoelectron spectrum (XPS). It counts from the clean face's vacuum level, with the substrate's own lines held where they are on the clean face, as spectra are aligned in practice. A measured spectrum counts from the sample's Fermi level, and so lies several eV lower, so it's the distances between the lines here, the substrate's included, that compare with one. A shift is this line less the other, so that a positive one is a higher binding energy. Its initial-state part is the change in the depth of the shell's Kohn–Sham level without a hole, and its final-state part is the rest, which is negative where the hole is better screened. Satellites, multiplets and vibrations are left out.", "method": "Plane-wave PAW DFT in VASP 6.6.1, in r²SCAN, HSE06 and PBEsol, all on that one structure, with a cutoff of 450 eV, real-space projectors, Gaussian smearing of 0.05 eV, the Γ point, and the Coulomb kernel cut off across the vacuum. The PAW files are H, O, Ga_d, Hf_sv_GW, C and N_GW. Each energy is the difference of two self-consistent total energies, with and without the hole (ΔSCF). The hole is spherical and has no spin, and the rest of the core is frozen. The runs have no spin. The electron leaves the slab. Our own classical correction turns the thin slab, with a hole in every cell, into a thick solid with one hole. It treats the hole as a charge in a layered dielectric (after Komsa and Pasquarello, Phys. Rev. Lett. 110, 095505, 2013), whose permittivity is the slab's own answer to a field in r²SCAN. With a hole the bands' fillings are held, with few or no empty bands, so VASP's warnings of too few bands and of their order are expected. The energy is minimised until a step gains under 3 meV, or for at most 16 steps (twice, if those still gain over 30), in PBEsol from the ground state's orbitals, and then in each other functional from the last one's. That aims at the state which grows out of the ground state, though where the hole pulls an empty level down, electrons can drift into it. Charges are Bader's, from critic2, and count the hole's own. They're only a rough guide to a shift, since a hole makes its atom's basin swell, and the border between two atoms of one element moves easily. So a species' gain of Bader electrons overstates what the hole draws from the slab, most of all where its atom is bonded to the surface. A bond here is a distance within about 0.4 Å of the sum of two covalent radii.", "scale": "The calculation gives only differences, so each functional is made to match one measured line of each element, which no shift depends on: Hf 4f7/2 at 14.2 eV from the Fermi level in hafnium (as given by the X-Ray Data Booklet), with HSE06 made to match r²SCAN on HfCl4 gas instead; N 1s at 405.52 eV in NH3 gas (as given by Jana and Herbert, 2023); C 1s at 290.84 eV in CH4 gas (as given by Wang and Chong, 2025); O 1s at 539.9 eV in H2O gas (as given by Ozaki et al., 2016); Ga 2p3/2 at 1116.4 eV from the Fermi level in gallium (as given by the X-Ray Data Booklet), with HSE06 made to match r²SCAN on GaMe3 gas instead. ", "known_errors": "Our lab check was on OH, water and small molecules on oxides, half of them on TiO₂. r²SCAN missed 14 measured shifts between two lines of one element in one sample by 0.30 eV on average, or 11% of their mean size (HSE06 by 0.31 eV and PBEsol by 0.29 eV), and by 1.1 at most, and had the right sign in 14 of the 14 of 0.2 eV or more. It missed 4 distances between lines of unlike elements by 0.34 eV on average, or 0.16% (HSE06 by 0.26 eV and PBEsol by 0.53 eV), and by 0.5 at most. That met our own marks. It had no case like this one, with such a species on this sort of substrate, so these values' errors may be larger. A transition metal's own line in a compound is less sure: r²SCAN missed 6 measured shifts of Ti, Cr, Fe and Co between gases by 0.45 eV on average, or 18% (HSE06 by 0.30 eV). The scale of Hf and Ga is set in a metallic crystal, and carries over to other materials less well. On such scales r²SCAN's binding energies of gases were off from measurements by -0.1 to +0.1 eV for Sn, -1.2 to -0.3 eV for Ti, -1.1 to -0.3 eV for Cr, +0.3 to +0.4 eV for Fe and +0.2 to +0.9 eV for Co (at most 0.3%), and no other element was tested. A distance between such a line and another element's has that error too, and shifts between like compounds should be surer. On the molecules by which we chose the PAW files, r²SCAN's shifts differed on average from those of all-electron PySCF, whose whole core relaxes, by 0.04 eV for Hf (2%; 3 molecules; 0.25 eV in the final-state part alone), 0.04 eV for N (1%; 8 molecules; 0.02 eV in the final-state part alone), 0.05 eV for C (1%; 10 molecules; 0.03 eV in the final-state part alone), 0.03 eV for O (2%; 8 molecules; 0.05 eV in the final-state part alone) and 0.04 eV for Ga (2%; 4 molecules; 0.29 eV in the final-state part alone). In tests on a few insulators and semiconductors, a line moved by 0.03 eV on average and 0.16 at most with the holes twice as far apart, at the same coverage (21 holes, in PBEsol); by 0.03 eV on average and 0.10 at most with a thicker slab (9 holes, in PBEsol); by 0.01 eV on average and 0.08 at most with a finer k-mesh (15 holes, in PBEsol); by 0.03 eV on average and 0.13 at most with a cutoff of 600 eV and exact projectors (9 holes, in r²SCAN). Between our thin slabs of one compound, the distance of the substrate's own lines from each other varies by up to about 0.4 eV (0.7 in SrTiO₃). No shift of a surface species from a free molecule was checked against measurements, and such a one also has the error of the face's vacuum level. The lines are for this coverage, and include the field of the species in the other cells. In three PBEsol tests outside metals, a quarter of the coverage moved a line by 0.14 to 0.37 eV, or 14 to 27% of the species' change to the vacuum level. A line also depends on its structure: bonds 0.02 Å shorter moved one molecule's Hf 4f by 0.22 eV.", "substrate": {"about": "Its own lines are of a hole on one atom near the clean slab's middle, which is only 6 Å under its outermost atoms, moved by their initial-state shifts to the mean of that element's atoms there.", "binding_energy_eV": {"Ga 2p3/2": {"r²SCAN": 1122.49, "HSE06": 1122.66, "PBEsol": 1122.23}, "O 1s": {"r²SCAN": 535.74, "HSE06": 535.76, "PBEsol": 535.77}}, "standard_deviation_of_those_atoms'_levels_in_r²SCAN_eV": {"Ga": 0.1, "O": 0.19}, "electronic_permittivity_in_the_slab's_middle_in_r²SCAN": 3.8, "change_of_the_vacuum_level_from_the_clean_face's_in_r²SCAN_eV": -0.98}, "lines": [{"line": "Hf 4f7/2", "atom": "Hf1", "which_is": "Hf in C11H25HfN3, bonded to 3 N and 5 C, and to O of the surface", "atoms_like_it_with_itself": 1, "bond_lengths_ang": {"N": [2.08, 2.38, 2.43], "C": [2.47, 2.48, 2.49, 2.54, 2.54], "surface O": [1.94]}, "height_over_the_clean_face's_outermost_heavy_atom_ang": 1.7, "binding_energy_eV": {"r²SCAN": 21.17, "HSE06": 21.15, "PBEsol": 20.81}, "shifts": [{"from": "free HfCp(NMe2)3's Hf bonded to 3 N and 5 C", "eV": {"r²SCAN": 0.73, "HSE06": 0.77, "PBEsol": 0.64}, "initial-state_part_in_r²SCAN_eV": 1.48, "final-state_part_in_r²SCAN_eV": -0.75}], "in_r²SCAN": {"bader_charge_without_and_with_the_hole_e": [2.37, 2.34], "species'_gain_of_bader_electrons_with_the_hole": 0.25, "correction_for_the_hole's_images_already_included_eV": 2.89}}, {"line": "N 1s", "atom": "N2", "which_is": "N in C11H25HfN3, bonded to H, 2 C and Hf", "atoms_like_it_with_itself": 1, "bond_lengths_ang": {"H": [1.03], "C": [1.48, 1.48], "Hf": [2.38]}, "hydrogen_bonds": ["donated to O, 2.00 Å from the H"], "height_over_the_clean_face's_outermost_heavy_atom_ang": 1.0, "binding_energy_eV": {"r²SCAN": 404.93, "HSE06": 405.04, "PBEsol": 404.92}, "shifts": [{"from": "free HfCp(NMe2)3's N bonded to 2 C and Hf (the mean of 3 such atoms, at 402.88 eV in r²SCAN, which lie from 402.71 to 402.98)", "eV": {"r²SCAN": 2.05, "HSE06": 2.17, "PBEsol": 1.85}, "initial-state_part_in_r²SCAN_eV": 2.48, "final-state_part_in_r²SCAN_eV": -0.43}], "in_r²SCAN": {"bader_charge_without_and_with_the_hole_e": [-1.22, -1.23], "species'_gain_of_bader_electrons_with_the_hole": 0.11, "correction_for_the_hole's_images_already_included_eV": 2.8}}, {"line": "N 1s", "atom": "N3", "which_is": "N in C11H25HfN3, bonded to H, 2 C and Hf", "atoms_like_it_with_itself": 1, "bond_lengths_ang": {"H": [1.02], "C": [1.47, 1.47], "Hf": [2.43]}, "height_over_the_clean_face's_outermost_heavy_atom_ang": 2.1, "binding_energy_eV": {"r²SCAN": 405.64, "HSE06": 405.74, "PBEsol": 405.64}, "shifts": [{"from": "free HfCp(NMe2)3's N bonded to 2 C and Hf (the mean of 3 such atoms, at 402.88 eV in r²SCAN, which lie from 402.71 to 402.98)", "eV": {"r²SCAN": 2.77, "HSE06": 2.86, "PBEsol": 2.56}, "initial-state_part_in_r²SCAN_eV": 2.92, "final-state_part_in_r²SCAN_eV": -0.15}], "in_r²SCAN": {"bader_charge_without_and_with_the_hole_e": [-1.21, -1.21], "species'_gain_of_bader_electrons_with_the_hole": 0.09, "correction_for_the_hole's_images_already_included_eV": 2.91}}, {"line": "C 1s", "atom": "C4", "which_is": "C in C11H25HfN3, bonded to 3 H and N", "atoms_like_it_with_itself": 5, "bond_lengths_ang": {"H": [1.1, 1.1, 1.11], "N": [1.45]}, "height_over_the_clean_face's_outermost_heavy_atom_ang": 2.9, "binding_energy_eV": {"r²SCAN": 290.95, "HSE06": 291.0, "PBEsol": 290.88}, "shifts": [{"from": "free HfCp(NMe2)3's C bonded to 3 H and N", "eV": {"r²SCAN": 0.2, "HSE06": 0.24, "PBEsol": 0.15}, "initial-state_part_in_r²SCAN_eV": 1.03, "final-state_part_in_r²SCAN_eV": -0.83}], "in_r²SCAN": {"bader_charge_without_and_with_the_hole_e": [0.31, -0.78], "species'_gain_of_bader_electrons_with_the_hole": 0.12, "range_of_the_like_atoms'_initial-state_shifts_from_this_one_eV": [-0.23, 0.1], "correction_for_the_hole's_images_already_included_eV": 2.98}}, {"line": "C 1s", "atom": "C5", "which_is": "C in C11H25HfN3, bonded to 3 H and N", "atoms_like_it_with_itself": 1, "bond_lengths_ang": {"H": [1.09, 1.09, 1.09], "N": [1.47]}, "height_over_the_clean_face's_outermost_heavy_atom_ang": 3.5, "binding_energy_eV": {"r²SCAN": 291.72, "HSE06": 291.78, "PBEsol": 291.6}, "shifts": [{"from": "free HfCp(NMe2)3's C bonded to 3 H and N", "eV": {"r²SCAN": 0.97, "HSE06": 1.01, "PBEsol": 0.87}, "initial-state_part_in_r²SCAN_eV": 1.5, "final-state_part_in_r²SCAN_eV": -0.53}], "in_r²SCAN": {"bader_charge_without_and_with_the_hole_e": [0.35, -0.79], "species'_gain_of_bader_electrons_with_the_hole": 0.1, "correction_for_the_hole's_images_already_included_eV": 3.03}}, {"line": "N 1s", "atom": "N6", "which_is": "N in C11H25HfN3, bonded to 2 C and Hf", "atoms_like_it_with_itself": 1, "bond_lengths_ang": {"C": [1.45, 1.45], "Hf": [2.08]}, "height_over_the_clean_face's_outermost_heavy_atom_ang": 3.2, "binding_energy_eV": {"r²SCAN": 403.06, "HSE06": 403.12, "PBEsol": 403.2}, "shifts": [{"from": "free HfCp(NMe2)3's N bonded to 2 C and Hf (the mean of 3 such atoms, at 402.88 eV in r²SCAN, which lie from 402.71 to 402.98)", "eV": {"r²SCAN": 0.18, "HSE06": 0.25, "PBEsol": 0.12}, "initial-state_part_in_r²SCAN_eV": 0.95, "final-state_part_in_r²SCAN_eV": -0.77}], "in_r²SCAN": {"bader_charge_without_and_with_the_hole_e": [-1.27, -1.19], "species'_gain_of_bader_electrons_with_the_hole": 0.15, "correction_for_the_hole's_images_already_included_eV": 2.99}}, {"line": "C 1s", "atom": "C7", "which_is": "C in C11H25HfN3, bonded to H, 2 C and Hf", "atoms_like_it_with_itself": 5, "bond_lengths_ang": {"H": [1.08], "C": [1.41, 1.42], "Hf": [2.48]}, "height_over_the_clean_face's_outermost_heavy_atom_ang": 2.4, "binding_energy_eV": {"r²SCAN": 289.98, "HSE06": 290.1, "PBEsol": 289.97}, "shifts": [{"from": "free HfCp(NMe2)3's C bonded to H, 2 C and Hf", "eV": {"r²SCAN": 0.05, "HSE06": 0.07, "PBEsol": -0.01}, "initial-state_part_in_r²SCAN_eV": 0.85, "final-state_part_in_r²SCAN_eV": -0.8}], "in_r²SCAN": {"bader_charge_without_and_with_the_hole_e": [-0.25, -1.29], "species'_gain_of_bader_electrons_with_the_hole": 0.13, "range_of_the_like_atoms'_initial-state_shifts_from_this_one_eV": [-0.34, 0.1], "correction_for_the_hole's_images_already_included_eV": 2.92}}, {"line": "O 1s", "atom": "O8", "which_is": "surface O bonded to Ga, and to Hf of the species", "atoms_like_it_with_itself": 1, "bond_lengths_ang": {"Ga": [1.86], "species Hf": [1.94]}, "height_over_the_clean_face's_outermost_heavy_atom_ang": -0.1, "binding_energy_eV": {"r²SCAN": 535.07, "HSE06": 535.04, "PBEsol": 535.16}, "shifts": [{"from": "the substrate's own line", "eV": {"r²SCAN": -0.67, "HSE06": -0.72, "PBEsol": -0.61}, "initial-state_part_in_r²SCAN_eV": -0.42, "final-state_part_in_r²SCAN_eV": -0.25}], "in_r²SCAN": {"bader_charge_without_and_with_the_hole_e": [-1.26, -0.76], "correction_for_the_hole's_images_already_included_eV": 2.74}}, {"line": "O 1s", "atom": "O9", "which_is": "surface O bonded to 2 Ga", "atoms_like_it_with_itself": 1, "bond_lengths_ang": {"Ga": [1.81, 1.84]}, "hydrogen_bonds": ["accepted from O, 1.85 Å from the H", "accepted from N, 2.00 Å from the H"], "height_over_the_clean_face's_outermost_heavy_atom_ang": -1.7, "binding_energy_eV": {"r²SCAN": 534.76, "HSE06": 534.75, "PBEsol": 534.88}, "shifts": [{"from": "the substrate's own line", "eV": {"r²SCAN": -0.98, "HSE06": -1.0, "PBEsol": -0.89}, "initial-state_part_in_r²SCAN_eV": -0.91, "final-state_part_in_r²SCAN_eV": -0.07}], "in_r²SCAN": {"bader_charge_without_and_with_the_hole_e": [-1.27, -0.77], "correction_for_the_hole's_images_already_included_eV": 2.54}}], "agreement_of_the_functionals": {"shifts_whose_sign_they_agree_on": 8, "shifts_whose_sign_they_disagree_on": 0, "other_shifts_within_0.1_eV_of_zero_in_one_or_more": 1, "their_mean_span": "0.16 eV, or 17% of the shifts' mean size"}, "clean_face's_top_atoms'_binding_energies_in_r²SCAN_eV": ["O bonded to H and Ga, 0.2 Å deep: 536.30", "O bonded to H and Ga, 0.6 Å deep: 536.90", "O bonded to H and 2 Ga, 1.7 Å deep: 536.92", "O bonded to 3 Ga, 1.9 Å deep: 535.66", "O bonded to 4 Ga, 3.3 Å deep: 535.92"], "structure": {"about": "In Å, with z along the outward normal. The atoms with lines are numbered, and the rest of the species and the slab's nearest atoms follow.", "cell_ang": [[11.595, 0.0, 0.0], [-2.913, 11.854, 0.0], [0.0, 0.0, 27.0]], "atoms": ["Hf1 0.00 0.00 0.00", "N2 -1.72 1.50 -0.68", "N3 2.37 -0.40 0.40", "C4 1.43 2.43 1.19", "C5 2.75 -0.74 1.78", "N6 0.42 1.42 1.46", "C7 0.02 -2.38 0.70", "O8 0.66 -0.02 -1.82", "O9 -2.83 1.62 -3.44", "H -2.00 1.30 -1.65", "H 2.68 0.56 0.24", "C -0.51 -1.69 1.82", "C -1.75 -1.14 1.44", "C -2.00 -1.49 0.08", "C -0.91 -2.27 -0.36", "H 0.95 -2.92 0.65", "H -0.04 -1.59 2.79", "H -2.41 -0.55 2.07", "H -2.86 -1.24 -0.51", "H -0.78 -2.64 -1.37", "C 3.11 -1.24 -0.56", "H 2.48 -1.77 1.98", "H 3.82 -0.63 1.93", "H 2.20 -0.09 2.47", "H 2.91 -0.89 -1.57", "H 4.19 -1.21 -0.36", "H 2.77 -2.27 -0.49", "C -0.09 1.59 2.80", "H 1.76 2.42 0.14", "H 1.05 3.45 1.37", "H 2.31 2.32 1.84", "H -0.57 2.58 2.92", "H -0.82 0.83 3.05", "H 0.72 1.55 3.55", "C -2.96 1.55 0.13", "C -1.20 2.89 -0.72", "H -3.61 2.35 -0.23", "H -3.50 0.61 0.06", "H -2.69 1.73 1.17", "H -0.25 2.94 -1.24", "H -1.05 3.23 0.31", "H -1.92 3.55 -1.20", "Ga -2.86 0.63 -4.95", "Ga -3.27 3.40 -3.61", "H -3.78 0.43 -2.38", "Ga 0.13 -0.32 -3.57", "H 0.44 2.07 -2.86", "H -2.04 -4.45 -1.36", "O 1.80 3.26 -2.02", "H 1.62 4.10 -1.59", "H 3.54 -2.72 -2.73", "O -0.11 -2.23 -3.53", "O -1.24 -4.88 -1.68", "H 2.40 1.20 -2.77", "O -4.49 3.26 -2.18", "O -4.24 -0.42 -2.25", "H 0.60 -4.56 -1.52", "O 2.97 -2.40 -3.46", "H -3.10 -1.56 -2.98", "O -0.06 1.65 -3.58", "H 3.43 -4.53 -1.48", "H -5.38 2.04 -2.81", "O 1.49 -4.33 -1.85", "O -1.68 3.61 -5.10", "H -5.04 4.04 -2.07", "O -1.33 -0.45 -4.92"]}, "run_times": ["the ground state of a slab in VASP, in PBEsol and then r²SCAN and then HSE06, with its answer to a field (206 atoms): 7,186 s on 16 vCPUs (Intel Xeon).", "a core hole of a slab in VASP, in PBEsol and then r²SCAN and then HSE06, 9 runs (206 atoms): 3,377 to 4,954 s each on 16 vCPUs (AMD EPYC, Intel Xeon)."]}